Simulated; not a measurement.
{"formula": "CuAlTeS", "space_group": "I2_12_12_1", "property": "surface energy and band edges", "of": {"face": "(1 1 0)", "terminations": ["CuAlS2, with CuAlTe2 at 2.01 Å beneath it as cut", "CuAlTe2, with CuAlS2 at 2.01 Å beneath it as cut"]}, "method": {"name": "r²SCAN on a slab, with HSE06 for the band edges that are marked so", "program": "dft", "known_error": "In our tests on ten faces, ionisation energies were on average 0.4 eV off in HSE06 and 0.8 in r²SCAN, and up to 1.1 and 1.7 too low (MgO), and seven faces' affinities 0.3 and 0.4 eV off on average, and up to 0.9 and 1.2; the surface energy is untested."}, "notes": ["The band edges are the crystal's own, and leave out the face's states in the gap, which either side may hold.", "The cut breaks 2.2 Al–S (2.31 Å), 2.2 Al–Te (2.59 Å), 2.2 Cu–S (2.35 Å) and 2.2 Cu–Te (2.57 Å) bonds per nm², for the two new faces together.", "The slab's two sides differ, so its energy and stress are their means, and any pair of numbers is in the order of the terminations.", "The slab is bare and stoichiometric. A learned potential (PET-OMat) chose its cut and starting positions, from which r²SCAN relaxed it, with its middle held. A reconstruction may have been missed.", "The values leave out spin–orbit coupling.", "The remaining notes are on the crystal's structure and ground state.", "r²SCAN puts Cu's and Ag's filled d levels too high, so such a compound's gap is typically 0.6 to 1.1 eV too narrow, and can close."], "caution": "Some of these results are doubtful; see the notes after them.", "structure": {"cell": {"a": 5.676, "b": 5.689, "c": 11.198}, "sites": [["Cu", "4c", 0, 0.25, 0.1009], ["Al", "4c", 0, 0.25, 0.6105], ["Te", "4a", 0.2376, 0, 0.25], ["S", "4b", 0.25, 0.5139, 0]], "relaxed_in": "r²SCAN", "starting_structure": "a calculated one from the Open Quantum Materials Database", "slab": {"atoms": 40, "thickness_A": 20.1, "surface_cell": {"a": 6.89, "b": 6.89, "gamma": 108.7}}}, "values": {"mean_surface_energy_J_per_m2": 0.39, "ionisation_energy_eV": [5.23, 5.31], "electron_affinity_eV": [4.05, 4.13], "ionisation_energy_hse06_eV": [5.73, 5.83], "electron_affinity_hse06_eV": [3.96, 4.06], "filled_surface_states_above_valence_top_eV": 0.27, "mean_tensile_surface_stress_averaged_over_directions_N_per_m": 0.2, "outer_atoms_move_out_from_slab_middle_A": [{"S": {"least": -0.15, "greatest": 0.11}, "Cu": -0.47, "Al": -0.65}, {"Te": {"least": 0.11, "greatest": 0.58}, "Cu": -0.69, "Al": -0.79}]}, "ground_state": {"method": "r²SCAN", "program": "dft", "energy_above_hull_meV_per_atom": 71, "magnetic_order": "none"}, "notes_on_the_results": {"notes": ["Relaxing moves Al atoms by up to 1.0 Å, so the values are of a face that has rearranged, and may no longer end as it was cut."]}, "run_times": {"this_property": ["The learned potential PET-OMat, first guess at the structure, which DFT may not use (8 atoms): 13 s on 4 vCPUs (AMD EPYC).", "The learned potential PET-OMat, screening and relaxations of candidate slabs, 3 runs (at most 128 atoms): from 35 s (1 face) to 3.3 min (14 faces) on 16 vCPUs (Intel Xeon), summing to 4.8 min.", "r²SCAN single point, 8 runs (cell with vacuum): from 19 s (24 atoms, 12 k-points) to 37 s (32 atoms, 12 k-points) on 16 vCPUs (Intel Xeon), summing to 3.5 min.", "r²SCAN single point, 7 runs: from 12 s (8 atoms, 54 k-points) to 51 s (24 atoms, 9 k-points, cell with vacuum) on 4 vCPUs (Intel Xeon), summing to 3.1 min.", "r²SCAN relaxation in a fixed cell, 6 runs (9 k-points, cell with vacuum): from 18 s (24 atoms, 5 steps) to 44 s (40 atoms, 6 steps) on 16 vCPUs (Intel Xeon), summing to 3.1 min.", "r²SCAN single point with band energies, 3 runs (cell with vacuum): from 84 s to 92 s (both of those: 32 atoms, 12 k-points, bands at 29 k-points) on 16 vCPUs (Intel Xeon), summing to 4.3 min.", "r²SCAN single point with band energies, 2 runs (8 atoms, bands at 1 k-point): 11 s (48 k-points) and 12 s (75 k-points) on 4 vCPUs (Intel Xeon).", "HSE06 single point with band energies (8 atoms, 75 k-points, bands at 3 k-points): 26 s on 16 vCPUs (Intel Xeon).", "HSE06 single point, 3 runs (24 atoms, cell with vacuum): from 26 s (4 k-points) to 58 s (6 k-points) on 16 vCPUs (Intel Xeon), summing to 2.1 min.", "Together these used 5.1 vCPU-hours.", "These runs were for 3 cuts of its faces together."]}}